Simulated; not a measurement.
{"formula": "LaScPd", "space_group": "P4/nmm", "property": "electric field gradients and quadrupole couplings", "method": {"name": "r²SCAN", "program": "our DFT code", "known_error": "In our tests on 74 crystals, 83 quadrupole couplings of various elements lay typically 10% from the measured ones, and within 25% four times in five, though small ones can be far off."}, "notes": ["The gradients are for atoms at rest. Vzz is the tensor's principal value of largest size. A coupling is the size of eQVzz/h, for the isotope's tabulated quadrupole moment Q (Stone, IAEA, INDC(NDS)-0833, 2021).", "The gradient at Pd is what is left of large parts that cancel. In our repeats of gradients over 0.3 × 10²¹ V/m² that passed our other checks, our DFT code's and VASP's sizes differed by over a quarter at 3 of 36 sites of Pd and 12 of 55 of Pt."], "caution": "Some of these results are doubtful; see the notes after them.", "structure": {"origin_choice": 2, "cell": {"a": 4.717, "c": 6.801}, "sites": [["La", "2c", 0.25, 0.25, 0.383], ["Sc", "2a", 0.75, 0.25, 0], ["Pd", "2c", 0.25, 0.25, 0.7969]], "relaxed_in": "r²SCAN", "starting_structure": "a calculated one from the Alexandria database"}, "values": {"sites": {"La": {"Vzz_1e21_V_per_m2": 3.12, "asymmetry": 0.0, "isotope": "139La", "quadrupole_coupling_size_MHz": 15.5, "highest_NQR_line_MHz": 3.33}, "Sc": {"Vzz_1e21_V_per_m2": 2.04, "asymmetry": 0.0, "Vzz_axis": "along c", "isotope": "45Sc", "quadrupole_coupling_size_MHz": 10.8, "highest_NQR_line_MHz": 2.32}, "Pd": {"Vzz_1e21_V_per_m2": 7.11, "asymmetry": 0.0, "isotope": "105Pd", "quadrupole_coupling_size_MHz": 113, "highest_NQR_line_MHz": 34.0}}}, "ground_state": {"method": "r²SCAN", "program": "our DFT code", "energy_above_hull_meV_per_atom": 6, "magnetic_order": "none"}, "notes_on_the_results": {"notes": ["At La and Pd, a coarser mesh of k-points may change the gradient by up to a quarter, or by 0.04 × 10²¹ V/m² where it is small."]}, "run_times": {"this_property": ["Our DFT code, r²SCAN single point with electric field gradients (6 atoms, 2,592 k-points): 14 s on 16 vCPUs (AMD EPYC).", "Our DFT code, r²SCAN single point with electric field gradients (6 atoms, 1,210 k-points): 25 s on 4 vCPUs (AMD EPYC).", "Together these used 5.4 vCPU-minutes."]}}